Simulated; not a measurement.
{"material": "amorphous B₁O₀.₉₁N₀.₃₉ on 4H-SiC", "family": "amorphous insulators on GaN and silicon carbide", "design": {"channel": "4H-SiC", "host": "B", "guest": null, "share": 0.4, "nitrogen": 0.3}, "what": "one periodic stack of amorphous B₁O₀.₉₁N₀.₃₉ and 4H-SiC(0001), with two interfaces", "formula": "B58C120H24N26O60Si120", "method": "Quenched from the melt with the learned potential PET-MAD, and partly relaxed in r²SCAN with the channel's inner planes held. The barriers use this stack's line-up, HSE06 edges for the channel, and dielectric-dependent PBE0 edges for the vibrating glass. The channel is two mirrored halves, whose backs are capped with hydrogen and face each other across a gap.", "check_against_measurements": {"summary": "Barriers for holes were compared with 18 photoemission values from three groups, mostly of simple oxides on GaN. A change of insulator within one group's values was 0.63 eV off, against 1.03 eV for predicting no change, but among the metal oxides alone it was hardly better than predicting no change. Barriers for electrons failed the same check (1.6 eV off, no better than no change), and oxynitrides, the interface's own dipole and the other properties are unchecked.", "properties": {"barrier for holes": {"bar": "missed, with an error in a change of 0.63 eV, where 0.5 was allowed and predicting no change gives 1.03", "least_change_taken_as_resolved": "0.65 eV"}}, "failed": {"barrier for electrons": "an error in a change of 1.63 eV, against a bar of 0.50 and 1.60 for predicting no change"}}, "known_limit": "Against 12 measured cases on GaN and SiC, ten of this method's conduction edges were within about 0.8 eV, as often high as low. MgO's was about 3 eV too low, and that of an oxide of Al and Ti 1.5 eV too high. So a change in the barrier for electrons between insulators was no better than predicting none.", "caveats": ["By our own rule, a cell is partly crystallised if its cations' strongest Bragg peak is over half a perfect crystal's. Glassy ones have 0.15 to 0.4 of it, and some lie between.", "The hybrid's gaps of these glasses can miss those of real films by about 2 eV either way. Silica's is 9.9 eV against a measured 8.9 (Afanas'ev and Stesmans, 2000), and MgO's barriers on GaN are 2.3 eV for holes and 0.1 for electrons, against a measured 1.2 and 2.8 (Supardan and colleagues, 2019)."], "quench_ps": 13.8, "partly_crystallised": false, "strongest_bragg_peak_of_the_cations": 0.14, "barriers_ev": {"electrons": 3.952, "holes": 1.022}, "r2scan_gap_at_one_k_point_ev": 1.468, "largest_force_left_ev_angstrom": 0.05, "structure_from_learned_potential": {"lattice_angstrom": [[9.228, 5.328, 0.0], [-9.228, 5.328, 0.0], [0.0, 0.0, 46.416]], "sites_fractional": [["Si", 0.9814, 0.4945, 0.5921], ["Si", 0.1578, 0.8342, 0.5897], ["Si", 0.9945, 0.9993, 0.5906], ["Si", 0.1728, 0.3499, 0.5937], ["Si", 0.3281, 0.6648, 0.584], ["Si", 0.3317, 0.1561, 0.5933], ["Si", 0.496, 0.4924, 0.5882], ["Si", 0.6588, 0.8279, 0.5921], ["Si", 0.5008, 0.0067, 0.5886], ["Si", 0.6653, 0.3438, 0.5901], ["Si", 0.832, 0.6712, 0.5886], ["Si", 0.8288, 0.1649, 0.5899], ["C", 0.1576, 0.6622, 0.5795], ["C", 0.3285, 0.9949, 0.5761], ["C", 0.1671, 0.1717, 0.5814], ["C", 0.3343, 0.5017, 0.5751], ["C", 0.4967, 0.8342, 0.5773], ["C", 0.4932, 0.3246, 0.5765], ["C", 0.662, 0.6649, 0.5771], ["C", 0.8265, 0.9962, 0.5776], ["C", 0.6684, 0.1744, 0.5764], ["C", 0.8301, 0.5045, 0.5752], ["C", 0.9967, 0.8363, 0.5746], ["C", 0.9993, 0.3356, 0.5792], ["Si", 0.1642, 0.6657, 0.5361], ["Si", 0.3322, 0.9998, 0.5359], ["Si", 0.1673, 0.1681, 0.5378], ["Si", 0.3334, 0.4996, 0.5349], ["Si", 0.5001, 0.8336, 0.5356], ["Si", 0.4985, 0.3306, 0.5361], ["Si", 0.6665, 0.6668, 0.5361], ["Si", 0.832, 0.9986, 0.5365], ["Si", 0.6673, 0.169, 0.536], ["Si", 0.8327, 0.5004, 0.5355], ["Si", 0.9998, 0.8344, 0.5352], ["Si", 1.0, 0.3337, 0.5371], ["C", 0.1667, 0.5, 0.5227], ["C", 0.3333, 0.8333, 0.5227], ["C", 0.1667, 1.0, 0.5227], ["C", 0.3333, 0.3333, 0.5227], ["C", 0.5, 0.6667, 0.5227], ["C", 0.5, 0.1667, 0.5227], ["C", 0.6667, 0.5, 0.5227], ["C", 0.8333, 0.8333, 0.5227], ["C", 0.6667, 1.0, 0.5227], ["C", 0.8333, 0.3333, 0.5227], ["C", 0.0, 0.6667, 0.5227], ["C", 0.0, 0.1667, 0.5227], ["Si", 0.1667, 0.5, 0.4819], ["Si", 0.3333, 0.8333, 0.4819], ["Si", 0.1667, 1.0, 0.4819], ["Si", 0.3333, 0.3333, 0.4819], ["Si", 0.5, 0.6667, 0.4819], ["Si", 0.5, 0.1667, 0.4819], ["Si", 0.6667, 0.5, 0.4819], ["Si", 0.8333, 0.8333, 0.4819], ["Si", 0.6667, 1.0, 0.4819], ["Si", 0.8333, 0.3333, 0.4819], ["Si", 0.0, 0.6667, 0.4819], ["Si", 0.0, 0.1667, 0.4819], ["C", 0.1667, 0.6667, 0.4683], ["C", 0.3333, 0.0, 0.4683], ["C", 0.1667, 0.1667, 0.4683], ["C", 0.3333, 0.5, 0.4683], ["C", 0.5, 0.8333, 0.4683], ["C", 0.5, 0.3333, 0.4683], ["C", 0.6667, 0.6667, 0.4683], ["C", 0.8333, 0.0, 0.4683], ["C", 0.6667, 0.1667, 0.4683], ["C", 0.8333, 0.5, 0.4683], ["C", 0.0, 0.8333, 0.4683], ["C", 0.0, 0.3333, 0.4683], ["Si", 0.1667, 0.6667, 0.4277], ["Si", 0.3333, 0.0, 0.4277], ["Si", 0.1667, 0.1667, 0.4277], ["Si", 0.3333, 0.5, 0.4277], ["Si", 0.5, 0.8333, 0.4277], ["Si", 0.5, 0.3333, 0.4277], ["Si", 0.6667, 0.6667, 0.4277], ["Si", 0.8333, 0.0, 0.4277], ["Si", 0.6667, 0.1667, 0.4277], ["Si", 0.8333, 0.5, 0.4277], ["Si", 0.0, 0.8333, 0.4277], ["Si", 0.0, 0.3333, 0.4277], ["C", 1.0, 0.5, 0.4142], ["C", 0.1667, 0.8333, 0.4142], ["C", 0.0, 0.0, 0.4142], ["C", 0.1667, 0.3333, 0.4142], ["C", 0.3333, 0.6667, 0.4142], ["C", 0.3333, 0.1667, 0.4142], ["C", 0.5, 0.5, 0.4142], ["C", 0.6667, 0.8333, 0.4142], ["C", 0.5, 1.0, 0.4142], ["C", 0.6667, 0.3333, 0.4142], ["C", 0.8333, 0.6667, 0.4142], ["C", 0.8333, 0.1667, 0.4142], ["Si", 1.0, 0.5, 0.3734], ["Si", 0.1667, 0.8333, 0.3734], ["Si", 0.0, 0.0, 0.3734], ["Si", 0.1667, 0.3333, 0.3734], ["Si", 0.3333, 0.6667, 0.3734], ["Si", 0.3333, 0.1667, 0.3734], ["Si", 0.5, 0.5, 0.3734], ["Si", 0.6667, 0.8333, 0.3734], ["Si", 0.5, 1.0, 0.3734], ["Si", 0.6667, 0.3333, 0.3734], ["Si", 0.8333, 0.6667, 0.3734], ["Si", 0.8333, 0.1667, 0.3734], ["C", 0.1667, 0.6667, 0.3598], ["C", 0.3333, 0.0, 0.3598], ["C", 0.1667, 0.1667, 0.3598], ["C", 0.3333, 0.5, 0.3598], ["C", 0.5, 0.8333, 0.3598], ["C", 0.5, 0.3333, 0.3598], ["C", 0.6667, 0.6667, 0.3598], ["C", 0.8333, 0.0, 0.3598], ["C", 0.6667, 0.1667, 0.3598], ["C", 0.8333, 0.5, 0.3598], ["C", 0.0, 0.8333, 0.3598], ["C", 0.0, 0.3333, 0.3598], ["H", 0.1667, 0.6667, 0.3368], ["H", 0.3333, 0.0, 0.3368], ["H", 0.1667, 0.1667, 0.3368], ["H", 0.3333, 0.5, 0.3368], ["H", 0.5, 0.8333, 0.3368], ["H", 0.5, 0.3333, 0.3368], ["H", 0.6667, 0.6667, 0.3368], ["H", 0.8333, 0.0, 0.3368], ["H", 0.6667, 0.1667, 0.3368], ["H", 0.8333, 0.5, 0.3368], ["H", 0.0, 0.8333, 0.3368], ["H", 0.0, 0.3333, 0.3368], ["Si", 0.0021, 0.5054, 0.0023], ["Si", 0.1616, 0.8416, 0.0002], ["Si", 0.9963, 0.9968, 0.0002], ["Si", 0.1685, 0.3372, 0.0017], ["Si", 0.3235, 0.6672, 0.0006], ["Si", 0.3361, 0.1691, 0.0009], ["Si", 0.5014, 0.5029, 0.9994], ["Si", 0.6612, 0.8324, 0.0006], ["Si", 0.4978, 0.0061, 0.9994], ["Si", 0.6812, 0.3379, 0.0004], ["Si", 0.8331, 0.6671, 0.999], ["Si", 0.8483, 0.167, 0.9988], ["C", 0.1642, 0.6741, 0.0143], ["C", 0.3324, 0.0025, 0.0142], ["C", 0.1666, 0.1672, 0.013], ["C", 0.3352, 0.5039, 0.0134], ["C", 0.4948, 0.835, 0.0123], ["C", 0.5067, 0.3365, 0.012], ["C", 0.6669, 0.6678, 0.0128], ["C", 0.831, 0.997, 0.0136], ["C", 0.6738, 0.1664, 0.012], ["C", 0.8364, 0.5056, 0.0146], ["C", 0.9952, 0.8329, 0.0141], ["C", 0.0022, 0.3368, 0.0145], ["Si", 0.1662, 0.6685, 0.0547], ["Si", 0.3331, 0.0, 0.0545], ["Si", 0.1664, 0.1663, 0.0542], ["Si", 0.3339, 0.5009, 0.0543], ["Si", 0.4988, 0.8338, 0.0539], ["Si", 0.5016, 0.3341, 0.0538], ["Si", 0.6671, 0.6668, 0.054], ["Si", 0.8328, 0.9995, 0.0543], ["Si", 0.6684, 0.1664, 0.0536], ["Si", 0.8338, 0.5014, 0.0548], ["Si", 0.9988, 0.8328, 0.0545], ["Si", 0.9997, 0.3334, 0.0547], ["C", 0.1667, 0.5, 0.0677], ["C", 0.3333, 0.8333, 0.0677], ["C", 0.1667, 1.0, 0.0677], ["C", 0.3333, 0.3333, 0.0677], ["C", 0.5, 0.6667, 0.0677], ["C", 0.5, 0.1667, 0.0677], ["C", 0.6667, 0.5, 0.0677], ["C", 0.8333, 0.8333, 0.0677], ["C", 0.6667, 1.0, 0.0677], ["C", 0.8333, 0.3333, 0.0677], ["C", 0.0, 0.6667, 0.0677], ["C", 0.0, 0.1667, 0.0677], ["Si", 0.1667, 0.5, 0.1085], ["Si", 0.3333, 0.8333, 0.1085], ["Si", 0.1667, 1.0, 0.1085], ["Si", 0.3333, 0.3333, 0.1085], ["Si", 0.5, 0.6667, 0.1085], ["Si", 0.5, 0.1667, 0.1085], ["Si", 0.6667, 0.5, 0.1085], ["Si", 0.8333, 0.8333, 0.1085], ["Si", 0.6667, 1.0, 0.1085], ["Si", 0.8333, 0.3333, 0.1085], ["Si", 0.0, 0.6667, 0.1085], ["Si", 0.0, 0.1667, 0.1085], ["C", 0.1667, 0.6667, 0.1221], ["C", 0.3333, 0.0, 0.1221], ["C", 0.1667, 0.1667, 0.1221], ["C", 0.3333, 0.5, 0.1221], ["C", 0.5, 0.8333, 0.1221], ["C", 0.5, 0.3333, 0.1221], ["C", 0.6667, 0.6667, 0.1221], ["C", 0.8333, 0.0, 0.1221], ["C", 0.6667, 0.1667, 0.1221], ["C", 0.8333, 0.5, 0.1221], ["C", 0.0, 0.8333, 0.1221], ["C", 0.0, 0.3333, 0.1221], ["Si", 0.1667, 0.6667, 0.1627], ["Si", 0.3333, 0.0, 0.1627], ["Si", 0.1667, 0.1667, 0.1627], ["Si", 0.3333, 0.5, 0.1627], ["Si", 0.5, 0.8333, 0.1627], ["Si", 0.5, 0.3333, 0.1627], ["Si", 0.6667, 0.6667, 0.1627], ["Si", 0.8333, 0.0, 0.1627], ["Si", 0.6667, 0.1667, 0.1627], ["Si", 0.8333, 0.5, 0.1627], ["Si", 0.0, 0.8333, 0.1627], ["Si", 0.0, 0.3333, 0.1627], ["C", 1.0, 0.5, 0.1762], ["C", 0.1667, 0.8333, 0.1762], ["C", 0.0, 0.0, 0.1762], ["C", 0.1667, 0.3333, 0.1762], ["C", 0.3333, 0.6667, 0.1762], ["C", 0.3333, 0.1667, 0.1762], ["C", 0.5, 0.5, 0.1762], ["C", 0.6667, 0.8333, 0.1762], ["C", 0.5, 1.0, 0.1762], ["C", 0.6667, 0.3333, 0.1762], ["C", 0.8333, 0.6667, 0.1762], ["C", 0.8333, 0.1667, 0.1762], ["Si", 1.0, 0.5, 0.217], ["Si", 0.1667, 0.8333, 0.217], ["Si", 0.0, 0.0, 0.217], ["Si", 0.1667, 0.3333, 0.217], ["Si", 0.3333, 0.6667, 0.217], ["Si", 0.3333, 0.1667, 0.217], ["Si", 0.5, 0.5, 0.217], ["Si", 0.6667, 0.8333, 0.217], ["Si", 0.5, 1.0, 0.217], ["Si", 0.6667, 0.3333, 0.217], ["Si", 0.8333, 0.6667, 0.217], ["Si", 0.8333, 0.1667, 0.217], ["C", 0.1667, 0.6667, 0.2306], ["C", 0.3333, 0.0, 0.2306], ["C", 0.1667, 0.1667, 0.2306], ["C", 0.3333, 0.5, 0.2306], ["C", 0.5, 0.8333, 0.2306], ["C", 0.5, 0.3333, 0.2306], ["C", 0.6667, 0.6667, 0.2306], ["C", 0.8333, 0.0, 0.2306], ["C", 0.6667, 0.1667, 0.2306], ["C", 0.8333, 0.5, 0.2306], ["C", 0.0, 0.8333, 0.2306], ["C", 0.0, 0.3333, 0.2306], ["H", 0.1667, 0.6667, 0.2536], ["H", 0.3333, 0.0, 0.2536], ["H", 0.1667, 0.1667, 0.2536], ["H", 0.3333, 0.5, 0.2536], ["H", 0.5, 0.8333, 0.2536], ["H", 0.5, 0.3333, 0.2536], ["H", 0.6667, 0.6667, 0.2536], ["H", 0.8333, 0.0, 0.2536], ["H", 0.6667, 0.1667, 0.2536], ["H", 0.8333, 0.5, 0.2536], ["H", 0.0, 0.8333, 0.2536], ["H", 0.0, 0.3333, 0.2536], ["O", 0.6615, 0.5273, 0.9268], ["O", 0.8188, 0.4882, 0.6713], ["B", 0.0315, 0.2929, 0.8384], ["O", 0.8784, 0.171, 0.7602], ["O", 0.3119, 0.7574, 0.6956], ["O", 0.8159, 0.1463, 0.6245], ["B", 0.9629, 0.5053, 0.7952], ["B", 0.5491, 0.4056, 0.6396], ["B", 0.6425, 0.7644, 0.7574], ["O", 0.2345, 0.0418, 0.8785], ["N", 0.9679, 0.9869, 0.8066], ["O", 0.4998, 0.741, 0.7599], ["N", 0.0018, 0.2689, 0.7151], ["B", 0.7579, 0.4525, 0.6986], ["B", 0.1445, 0.4423, 0.9093], ["O", 0.1446, 0.8665, 0.9652], ["B", 0.4631, 0.0809, 0.6426], ["B", 0.0784, 0.9294, 0.949], ["O", 0.7341, 0.3549, 0.9663], ["B", 0.3744, 0.6619, 0.7759], ["N", 0.7985, 0.5454, 0.7249], ["N", 0.9373, 0.3331, 0.8499], ["B", 0.6456, 0.8555, 0.8039], ["O", 0.6402, 0.3192, 0.7032], ["N", 0.1209, 0.9615, 0.9195], ["B", 0.3171, 0.4318, 0.7553], ["N", 0.2987, 0.6284, 0.8398], ["O", 0.9711, 0.9152, 0.8731], ["B", 0.5317, 0.7704, 0.6488], ["O", 0.5982, 0.1636, 0.8195], ["B", 0.5742, 0.7141, 0.8922], ["O", 0.3226, 0.5154, 0.7782], ["N", 0.7316, 0.8332, 0.7823], ["B", 0.5502, 0.0345, 0.805], ["B", 0.8291, 0.4851, 0.7494], ["O", 0.2, 0.4544, 0.8823], ["B", 0.8087, 0.4554, 0.6422], ["O", 0.3347, 0.9349, 0.6598], ["B", 0.8487, 0.8744, 0.7216], ["N", 0.9047, 0.165, 0.9627], ["B", 0.9078, 0.0407, 0.9481], ["N", 0.0061, 0.3161, 0.6603], ["B", 0.9749, 0.4881, 0.8478], ["N", 0.0506, 0.5705, 0.8216], ["B", 0.2662, 0.0385, 0.9075], ["N", 0.721, 0.8321, 0.8832], ["B", 0.1252, 0.4518, 0.6509], ["N", 0.5455, 0.6713, 0.9231], ["N", 0.4624, 0.6532, 0.8717], ["B", 0.4565, 0.6913, 0.8417], ["B", 0.2508, 0.9601, 0.6395], ["O", 0.8191, 0.3508, 0.7459], ["O", 0.5215, 0.0266, 0.6227], ["N", 0.2208, 0.4385, 0.6281], ["O", 0.3821, 0.3499, 0.7579], ["O", 0.4332, 0.6268, 0.6539], ["B", 0.8869, 0.3022, 0.7637], ["N", 0.4705, 0.4619, 0.6245], ["B", 0.8867, 0.6156, 0.885], ["B", 0.7997, 0.9845, 0.8936], ["B", 0.2066, 0.6315, 0.8174], ["O", 0.9794, 0.9616, 0.6257], ["B", 0.9852, 0.8345, 0.6283], ["O", 0.826, 0.0966, 0.8754], ["O", 0.9719, 0.388, 0.7857], ["O", 0.5383, 0.8891, 0.9279], ["B", 0.8871, 0.8868, 0.7856], ["O", 0.8521, 0.3807, 0.9231], ["B", 0.4042, 0.0955, 0.9508], ["B", 0.8033, 0.6137, 0.9349], ["B", 0.2965, 0.853, 0.7866], ["O", 0.9525, 0.8393, 0.766], ["B", 0.0828, 0.846, 0.7617], ["B", 0.3843, 0.8454, 0.6743], ["B", 0.3731, 0.5066, 0.6368], ["O", 0.2457, 0.4254, 0.7309], ["O", 0.5124, 0.3629, 0.6675], ["N", 0.6705, 0.394, 0.6263], ["B", 0.1518, 0.5765, 0.9514], ["O", 0.0714, 0.7135, 0.6889], ["O", 0.9487, 0.5468, 0.8714], ["B", 0.8641, 0.4114, 0.9517], ["O", 0.1763, 0.8661, 0.7837], ["B", 0.0436, 0.2782, 0.9502], ["B", 0.8296, 0.7998, 0.8751], ["B", 0.0423, 0.1107, 0.8182], ["B", 0.3047, 0.5691, 0.8679], ["O", 0.1202, 0.826, 0.7346], ["B", 0.8794, 0.1862, 0.6502], ["O", 0.1084, 0.531, 0.7121], ["N", 0.2863, 0.7119, 0.7908], ["O", 0.4682, 0.259, 0.7945], ["O", 0.6648, 0.1382, 0.9261], ["B", 0.5646, 0.5644, 0.9382], ["N", 0.9871, 0.9799, 0.9625], ["B", 0.8277, 0.2236, 0.869], ["N", 0.1158, 0.2457, 0.8298], ["O", 0.7321, 0.2565, 0.8814], ["O", 0.1674, 0.3462, 0.9662], ["N", 0.341, 0.1066, 0.6296], ["B", 0.5607, 0.2739, 0.6786], ["O", 0.2816, 0.6536, 0.966], ["O", 0.516, 0.8696, 0.6642], ["B", 0.9263, 0.1475, 0.7344], ["O", 0.8597, 0.7034, 0.6238], ["O", 0.3952, 0.0938, 0.9208], ["B", 0.7285, 0.4979, 0.7931], ["N", 0.8664, 0.5435, 0.7796], ["O", 0.9307, 0.4787, 0.6263], ["O", 0.5524, 0.1604, 0.665], ["N", 0.0067, 0.5035, 0.9647], ["O", 0.5627, 0.7419, 0.8221], ["O", 0.8296, 0.111, 0.676], ["O", 0.6404, 0.9795, 0.8072], ["O", 0.8583, 0.0059, 0.9206], ["O", 0.3435, 0.1626, 0.9654], ["B", 0.9506, 0.2374, 0.6868], ["O", 0.8371, 0.6621, 0.9632], ["B", 0.123, 0.4185, 0.7197], ["B", 0.5798, 0.2758, 0.8118], ["O", 0.0611, 0.307, 0.9211], ["O", 0.6933, 0.4144, 0.818], ["B", 0.7937, 0.6803, 0.7217], ["O", 0.165, 0.5818, 0.6618], ["N", 0.9117, 0.8002, 0.7062], ["O", 0.5011, 0.5116, 0.9642], ["O", 0.169, 0.5656, 0.9225], ["O", 0.9087, 0.6465, 0.9145], ["B", 0.5703, 0.7927, 0.9402], ["B", 0.4859, 0.3712, 0.7773], ["B", 0.7435, 0.2583, 0.9109], ["N", 0.125, 0.8416, 0.6266], ["N", 0.7095, 0.7485, 0.7312], ["N", 0.4814, 0.0288, 0.9628], ["O", 0.6334, 0.8121, 0.6269], ["B", 0.5633, 0.018, 0.9388], ["O", 0.9039, 0.0161, 0.7269], ["O", 0.8086, 0.6636, 0.8698], ["B", 0.091, 0.9666, 0.889], ["B", 0.0403, 0.783, 0.7092], ["B", 0.1607, 0.6455, 0.6903], ["O", 0.6179, 0.4993, 0.7778], ["O", 0.4269, 0.9781, 0.7893], ["O", 0.6486, 0.8297, 0.9655]]}, "structure_after_r2scan": {"lattice_angstrom": [[9.228, 5.328, 0.0], [-9.228, 5.328, 0.0], [0.0, 0.0, 46.416]], "sites_fractional": [["Si", 0.9822, 0.4934, 0.5918], ["Si", 0.1592, 0.8305, 0.5901], ["Si", 0.9949, 0.9971, 0.591], ["Si", 0.1769, 0.3517, 0.5913], ["Si", 0.3195, 0.6459, 0.5894], ["Si", 0.3329, 0.1542, 0.5939], ["Si", 0.4969, 0.4897, 0.5878], ["Si", 0.6606, 0.8283, 0.5921], ["Si", 0.502, 0.0027, 0.5893], ["Si", 0.6669, 0.3416, 0.5904], ["Si", 0.8331, 0.6693, 0.589], ["Si", 0.8323, 0.1654, 0.5902], ["C", 0.1575, 0.6591, 0.5793], ["C", 0.3297, 0.9932, 0.5764], ["C", 0.1679, 0.1701, 0.5817], ["C", 0.3383, 0.4985, 0.5732], ["C", 0.4922, 0.8261, 0.5788], ["C", 0.4947, 0.3225, 0.5765], ["C", 0.6636, 0.664, 0.5773], ["C", 0.8283, 0.9962, 0.5776], ["C", 0.6701, 0.1716, 0.5766], ["C", 0.8303, 0.5027, 0.5752], ["C", 0.9983, 0.8348, 0.5747], ["C", 0.0008, 0.3355, 0.5783], ["Si", 0.1649, 0.6654, 0.5368], ["Si", 0.3325, 0.9991, 0.5362], ["Si", 0.1676, 0.1679, 0.5376], ["Si", 0.3345, 0.4998, 0.5343], ["Si", 0.4979, 0.831, 0.5368], ["Si", 0.4987, 0.3301, 0.5362], ["Si", 0.6666, 0.6666, 0.5363], ["Si", 0.8322, 0.9986, 0.5366], ["Si", 0.6676, 0.1686, 0.5363], ["Si", 0.833, 0.5004, 0.5356], ["Si", 0.9997, 0.8337, 0.5354], ["Si", 0.0004, 0.334, 0.5368], ["C", 0.1667, 0.5, 0.5227], ["C", 0.3333, 0.8333, 0.5227], ["C", 0.1667, 1.0, 0.5227], ["C", 0.3333, 0.3333, 0.5227], ["C", 0.5, 0.6667, 0.5227], ["C", 0.5, 0.1667, 0.5227], ["C", 0.6667, 0.5, 0.5227], ["C", 0.8333, 0.8333, 0.5227], ["C", 0.6667, 1.0, 0.5227], ["C", 0.8333, 0.3333, 0.5227], ["C", 0.0, 0.6667, 0.5227], ["C", 0.0, 0.1667, 0.5227], ["Si", 0.1667, 0.5, 0.4819], ["Si", 0.3333, 0.8333, 0.4819], ["Si", 0.1667, 1.0, 0.4819], ["Si", 0.3333, 0.3333, 0.4819], ["Si", 0.5, 0.6667, 0.4819], ["Si", 0.5, 0.1667, 0.4819], ["Si", 0.6667, 0.5, 0.4819], ["Si", 0.8333, 0.8333, 0.4819], ["Si", 0.6667, 1.0, 0.4819], ["Si", 0.8333, 0.3333, 0.4819], ["Si", 0.0, 0.6667, 0.4819], ["Si", 0.0, 0.1667, 0.4819], ["C", 0.1667, 0.6667, 0.4683], ["C", 0.3333, 0.0, 0.4683], ["C", 0.1667, 0.1667, 0.4683], ["C", 0.3333, 0.5, 0.4683], ["C", 0.5, 0.8333, 0.4683], ["C", 0.5, 0.3333, 0.4683], ["C", 0.6667, 0.6667, 0.4683], ["C", 0.8333, 0.0, 0.4683], ["C", 0.6667, 0.1667, 0.4683], ["C", 0.8333, 0.5, 0.4683], ["C", 0.0, 0.8333, 0.4683], ["C", 0.0, 0.3333, 0.4683], ["Si", 0.1667, 0.6667, 0.4277], ["Si", 0.3333, 0.0, 0.4277], ["Si", 0.1667, 0.1667, 0.4277], ["Si", 0.3333, 0.5, 0.4277], ["Si", 0.5, 0.8333, 0.4277], ["Si", 0.5, 0.3333, 0.4277], ["Si", 0.6667, 0.6667, 0.4277], ["Si", 0.8333, 0.0, 0.4277], ["Si", 0.6667, 0.1667, 0.4277], ["Si", 0.8333, 0.5, 0.4277], ["Si", 0.0, 0.8333, 0.4277], ["Si", 0.0, 0.3333, 0.4277], ["C", 1.0, 0.5, 0.4142], ["C", 0.1667, 0.8333, 0.4142], ["C", 0.0, 0.0, 0.4142], ["C", 0.1667, 0.3333, 0.4142], ["C", 0.3333, 0.6667, 0.4142], ["C", 0.3333, 0.1667, 0.4142], ["C", 0.5, 0.5, 0.4142], ["C", 0.6667, 0.8333, 0.4142], ["C", 0.5, 1.0, 0.4142], ["C", 0.6667, 0.3333, 0.4142], ["C", 0.8333, 0.6667, 0.4142], ["C", 0.8333, 0.1667, 0.4142], ["Si", 1.0, 0.5, 0.3734], ["Si", 0.1667, 0.8333, 0.3734], ["Si", 0.0, 0.0, 0.3734], ["Si", 0.1667, 0.3333, 0.3734], ["Si", 0.3333, 0.6667, 0.3734], ["Si", 0.3333, 0.1667, 0.3734], ["Si", 0.5, 0.5, 0.3734], ["Si", 0.6667, 0.8333, 0.3734], ["Si", 0.5, 1.0, 0.3734], ["Si", 0.6667, 0.3333, 0.3734], ["Si", 0.8333, 0.6667, 0.3734], ["Si", 0.8333, 0.1667, 0.3734], ["C", 0.1667, 0.6667, 0.3598], ["C", 0.3333, 0.0, 0.3598], ["C", 0.1667, 0.1667, 0.3598], ["C", 0.3333, 0.5, 0.3598], ["C", 0.5, 0.8333, 0.3598], ["C", 0.5, 0.3333, 0.3598], ["C", 0.6667, 0.6667, 0.3598], ["C", 0.8333, 0.0, 0.3598], ["C", 0.6667, 0.1667, 0.3598], ["C", 0.8333, 0.5, 0.3598], ["C", 0.0, 0.8333, 0.3598], ["C", 0.0, 0.3333, 0.3598], ["H", 0.1667, 0.6667, 0.3368], ["H", 0.3333, 0.0, 0.3368], ["H", 0.1667, 0.1667, 0.3368], ["H", 0.3333, 0.5, 0.3368], ["H", 0.5, 0.8333, 0.3368], ["H", 0.5, 0.3333, 0.3368], ["H", 0.6667, 0.6667, 0.3368], ["H", 0.8333, 0.0, 0.3368], ["H", 0.6667, 0.1667, 0.3368], ["H", 0.8333, 0.5, 0.3368], ["H", 0.0, 0.8333, 0.3368], ["H", 0.0, 0.3333, 0.3368], ["Si", 0.003, 0.5042, 0.002], ["Si", 0.1632, 0.841, 0.0002], ["Si", 0.998, 0.9967, 0.0], ["Si", 0.1694, 0.3365, 0.0016], ["Si", 0.3244, 0.6663, 0.0004], ["Si", 0.3373, 0.1691, 0.001], ["Si", 0.5028, 0.5026, 0.9993], ["Si", 0.6627, 0.8326, 0.0006], ["Si", 0.4989, 0.0058, 0.9992], ["Si", 0.6816, 0.3371, 0.0002], ["Si", 0.8346, 0.667, 0.9988], ["Si", 0.8489, 0.1661, 0.9988], ["C", 0.1651, 0.6735, 0.0143], ["C", 0.3335, 0.0021, 0.0142], ["C", 0.1678, 0.1672, 0.0131], ["C", 0.3364, 0.5033, 0.0133], ["C", 0.4955, 0.8342, 0.0123], ["C", 0.5074, 0.3365, 0.0122], ["C", 0.6681, 0.6679, 0.0128], ["C", 0.8321, 0.9963, 0.0138], ["C", 0.6742, 0.166, 0.0122], ["C", 0.8371, 0.5051, 0.0145], ["C", 0.9966, 0.8323, 0.0141], ["C", 0.0031, 0.3363, 0.0146], ["Si", 0.1662, 0.6684, 0.0545], ["Si", 0.3332, 0.9998, 0.0544], ["Si", 0.1666, 0.1662, 0.0541], ["Si", 0.3341, 0.5008, 0.0541], ["Si", 0.4986, 0.8336, 0.0537], ["Si", 0.5019, 0.334, 0.0537], ["Si", 0.6674, 0.6668, 0.0538], ["Si", 0.8329, 0.9992, 0.0542], ["Si", 0.6686, 0.1662, 0.0536], ["Si", 0.834, 0.5014, 0.0546], ["Si", 0.9988, 0.8325, 0.0543], ["Si", 0.9997, 0.3333, 0.0546], ["C", 0.1667, 0.5, 0.0677], ["C", 0.3333, 0.8333, 0.0677], ["C", 0.1667, 1.0, 0.0677], ["C", 0.3333, 0.3333, 0.0677], ["C", 0.5, 0.6667, 0.0677], ["C", 0.5, 0.1667, 0.0677], ["C", 0.6667, 0.5, 0.0677], ["C", 0.8333, 0.8333, 0.0677], ["C", 0.6667, 1.0, 0.0677], ["C", 0.8333, 0.3333, 0.0677], ["C", 0.0, 0.6667, 0.0677], ["C", 0.0, 0.1667, 0.0677], ["Si", 0.1667, 0.5, 0.1085], ["Si", 0.3333, 0.8333, 0.1085], ["Si", 0.1667, 1.0, 0.1085], ["Si", 0.3333, 0.3333, 0.1085], ["Si", 0.5, 0.6667, 0.1085], ["Si", 0.5, 0.1667, 0.1085], ["Si", 0.6667, 0.5, 0.1085], ["Si", 0.8333, 0.8333, 0.1085], ["Si", 0.6667, 1.0, 0.1085], ["Si", 0.8333, 0.3333, 0.1085], ["Si", 0.0, 0.6667, 0.1085], ["Si", 0.0, 0.1667, 0.1085], ["C", 0.1667, 0.6667, 0.1221], ["C", 0.3333, 0.0, 0.1221], ["C", 0.1667, 0.1667, 0.1221], ["C", 0.3333, 0.5, 0.1221], ["C", 0.5, 0.8333, 0.1221], ["C", 0.5, 0.3333, 0.1221], ["C", 0.6667, 0.6667, 0.1221], ["C", 0.8333, 0.0, 0.1221], ["C", 0.6667, 0.1667, 0.1221], ["C", 0.8333, 0.5, 0.1221], ["C", 0.0, 0.8333, 0.1221], ["C", 0.0, 0.3333, 0.1221], ["Si", 0.1667, 0.6667, 0.1627], ["Si", 0.3333, 0.0, 0.1627], ["Si", 0.1667, 0.1667, 0.1627], ["Si", 0.3333, 0.5, 0.1627], ["Si", 0.5, 0.8333, 0.1627], ["Si", 0.5, 0.3333, 0.1627], ["Si", 0.6667, 0.6667, 0.1627], ["Si", 0.8333, 0.0, 0.1627], ["Si", 0.6667, 0.1667, 0.1627], ["Si", 0.8333, 0.5, 0.1627], ["Si", 0.0, 0.8333, 0.1627], ["Si", 0.0, 0.3333, 0.1627], ["C", 1.0, 0.5, 0.1762], ["C", 0.1667, 0.8333, 0.1762], ["C", 0.0, 0.0, 0.1762], ["C", 0.1667, 0.3333, 0.1762], ["C", 0.3333, 0.6667, 0.1762], ["C", 0.3333, 0.1667, 0.1762], ["C", 0.5, 0.5, 0.1762], ["C", 0.6667, 0.8333, 0.1762], ["C", 0.5, 1.0, 0.1762], ["C", 0.6667, 0.3333, 0.1762], ["C", 0.8333, 0.6667, 0.1762], ["C", 0.8333, 0.1667, 0.1762], ["Si", 1.0, 0.5, 0.217], ["Si", 0.1667, 0.8333, 0.217], ["Si", 0.0, 0.0, 0.217], ["Si", 0.1667, 0.3333, 0.217], ["Si", 0.3333, 0.6667, 0.217], ["Si", 0.3333, 0.1667, 0.217], ["Si", 0.5, 0.5, 0.217], ["Si", 0.6667, 0.8333, 0.217], ["Si", 0.5, 1.0, 0.217], ["Si", 0.6667, 0.3333, 0.217], ["Si", 0.8333, 0.6667, 0.217], ["Si", 0.8333, 0.1667, 0.217], ["C", 0.1667, 0.6667, 0.2306], ["C", 0.3333, 0.0, 0.2306], ["C", 0.1667, 0.1667, 0.2306], ["C", 0.3333, 0.5, 0.2306], ["C", 0.5, 0.8333, 0.2306], ["C", 0.5, 0.3333, 0.2306], ["C", 0.6667, 0.6667, 0.2306], ["C", 0.8333, 0.0, 0.2306], ["C", 0.6667, 0.1667, 0.2306], ["C", 0.8333, 0.5, 0.2306], ["C", 0.0, 0.8333, 0.2306], ["C", 0.0, 0.3333, 0.2306], ["H", 0.1667, 0.6667, 0.2536], ["H", 0.3333, 0.0, 0.2536], ["H", 0.1667, 0.1667, 0.2536], ["H", 0.3333, 0.5, 0.2536], ["H", 0.5, 0.8333, 0.2536], ["H", 0.5, 0.3333, 0.2536], ["H", 0.6667, 0.6667, 0.2536], ["H", 0.8333, 0.0, 0.2536], ["H", 0.6667, 0.1667, 0.2536], ["H", 0.8333, 0.5, 0.2536], ["H", 0.0, 0.8333, 0.2536], ["H", 0.0, 0.3333, 0.2536], ["O", 0.6671, 0.5262, 0.927], ["O", 0.8258, 0.4798, 0.6716], ["B", 0.0353, 0.2859, 0.8382], ["O", 0.9363, 0.1881, 0.758], ["O", 0.3353, 0.7669, 0.6965], ["O", 0.8327, 0.1604, 0.6249], ["B", 0.9917, 0.5066, 0.7948], ["B", 0.5544, 0.407, 0.64], ["B", 0.6691, 0.7596, 0.7589], ["O", 0.2426, 0.0549, 0.8791], ["N", 0.9881, 0.9646, 0.8107], ["O", 0.5276, 0.7392, 0.7615], ["N", 0.0553, 0.2694, 0.7119], ["B", 0.7686, 0.4492, 0.6997], ["B", 0.15, 0.4381, 0.9093], ["O", 0.149, 0.867, 0.9653], ["B", 0.4655, 0.0823, 0.6435], ["B", 0.0832, 0.9302, 0.949], ["O", 0.7353, 0.3528, 0.9663], ["B", 0.4062, 0.6601, 0.7785], ["N", 0.8174, 0.541, 0.7257], ["N", 0.9464, 0.3321, 0.8501], ["B", 0.6744, 0.8459, 0.8058], ["O", 0.6441, 0.3213, 0.7042], ["N", 0.1288, 0.9649, 0.9197], ["B", 0.3402, 0.4209, 0.7621], ["N", 0.3172, 0.6149, 0.8403], ["O", 0.9797, 0.9166, 0.8735], ["B", 0.5499, 0.7838, 0.6492], ["O", 0.6279, 0.1508, 0.8238], ["B", 0.5862, 0.7091, 0.8928], ["O", 0.3681, 0.5177, 0.7837], ["N", 0.7576, 0.8195, 0.7842], ["B", 0.5824, 0.0252, 0.808], ["B", 0.8544, 0.4815, 0.7494], ["O", 0.2136, 0.4472, 0.8836], ["B", 0.8131, 0.4518, 0.6426], ["O", 0.3422, 0.9356, 0.6598], ["B", 0.8745, 0.8724, 0.7222], ["N", 0.9078, 0.1629, 0.9633], ["B", 0.9098, 0.0386, 0.948], ["N", 0.053, 0.3239, 0.6567], ["B", 0.9891, 0.4884, 0.8479], ["N", 0.072, 0.5681, 0.8221], ["B", 0.2741, 0.0476, 0.9078], ["N", 0.7297, 0.8303, 0.8836], ["B", 0.1488, 0.4728, 0.6491], ["N", 0.5548, 0.673, 0.9239], ["N", 0.4783, 0.6348, 0.8721], ["B", 0.4747, 0.6764, 0.8422], ["B", 0.2543, 0.9602, 0.64], ["O", 0.8612, 0.3561, 0.7438], ["O", 0.5269, 0.0329, 0.623], ["N", 0.246, 0.4898, 0.6223], ["O", 0.382, 0.3198, 0.7663], ["O", 0.4549, 0.6383, 0.6542], ["B", 0.9367, 0.3151, 0.7614], ["N", 0.4703, 0.4591, 0.6245], ["B", 0.8979, 0.6164, 0.8847], ["B", 0.805, 0.9833, 0.8935], ["B", 0.2273, 0.6242, 0.818], ["O", 0.9802, 0.9591, 0.6259], ["B", 0.9879, 0.8332, 0.629], ["O", 0.8291, 0.0945, 0.8754], ["O", 0.0192, 0.4037, 0.7834], ["O", 0.5374, 0.8857, 0.928], ["B", 0.9133, 0.8752, 0.7877], ["O", 0.8532, 0.3775, 0.923], ["B", 0.4093, 0.0994, 0.9508], ["B", 0.8091, 0.6132, 0.9347], ["B", 0.3272, 0.8491, 0.788], ["O", 0.9845, 0.8404, 0.7669], ["B", 0.1164, 0.8512, 0.7624], ["B", 0.4005, 0.854, 0.675], ["B", 0.3932, 0.5265, 0.6357], ["O", 0.2741, 0.4245, 0.7375], ["O", 0.5186, 0.3665, 0.6678], ["N", 0.6747, 0.3954, 0.6265], ["B", 0.1531, 0.574, 0.951], ["O", 0.0865, 0.7004, 0.6921], ["O", 0.9624, 0.5497, 0.8713], ["B", 0.8655, 0.4094, 0.9515], ["O", 0.2104, 0.8672, 0.7839], ["B", 0.0445, 0.2773, 0.9504], ["B", 0.8392, 0.8002, 0.875], ["B", 0.0543, 0.095, 0.8197], ["B", 0.3205, 0.556, 0.8683], ["O", 0.154, 0.8381, 0.7348], ["B", 0.9176, 0.1951, 0.6483], ["O", 0.155, 0.5324, 0.7126], ["N", 0.311, 0.7053, 0.7917], ["O", 0.4859, 0.2416, 0.8021], ["O", 0.6675, 0.1344, 0.9253], ["B", 0.5716, 0.5648, 0.9386], ["N", 0.99, 0.9787, 0.9625], ["B", 0.8332, 0.2223, 0.8686], ["N", 0.1137, 0.2313, 0.8304], ["O", 0.738, 0.2567, 0.881], ["O", 0.1688, 0.3463, 0.9663], ["N", 0.3428, 0.1068, 0.6303], ["B", 0.5662, 0.2775, 0.6795], ["O", 0.2827, 0.6524, 0.9659], ["O", 0.5329, 0.8823, 0.6642], ["B", 0.9722, 0.1527, 0.7322], ["O", 0.8642, 0.7012, 0.624], ["O", 0.4036, 0.1036, 0.921], ["B", 0.748, 0.4803, 0.794], ["N", 0.8852, 0.5327, 0.7799], ["O", 0.9349, 0.4737, 0.6262], ["O", 0.5543, 0.1621, 0.6659], ["N", 0.0082, 0.5019, 0.9644], ["O", 0.5841, 0.7342, 0.8235], ["O", 0.8853, 0.1135, 0.6731], ["O", 0.6758, 0.9737, 0.8086], ["O", 0.8622, 0.0071, 0.9207], ["O", 0.3456, 0.1631, 0.9657], ["B", 0.0068, 0.2403, 0.6837], ["O", 0.8409, 0.6625, 0.9631], ["B", 0.1666, 0.4184, 0.7206], ["B", 0.6073, 0.2627, 0.8164], ["O", 0.0621, 0.3037, 0.9214], ["O", 0.7243, 0.4021, 0.8195], ["B", 0.8178, 0.6782, 0.7227], ["O", 0.1859, 0.5947, 0.6623], ["N", 0.9361, 0.797, 0.7068], ["O", 0.505, 0.5089, 0.9644], ["O", 0.1714, 0.5615, 0.9223], ["O", 0.915, 0.6457, 0.9145], ["B", 0.5748, 0.7939, 0.9403], ["B", 0.4964, 0.3452, 0.7831], ["B", 0.7462, 0.2557, 0.9103], ["N", 0.1289, 0.8433, 0.627], ["N", 0.736, 0.7471, 0.7323], ["N", 0.4848, 0.0305, 0.9625], ["O", 0.6488, 0.8223, 0.627], ["B", 0.5646, 0.0165, 0.9383], ["O", 0.9302, 0.0148, 0.726], ["O", 0.8202, 0.6646, 0.8695], ["B", 0.0992, 0.9726, 0.8893], ["B", 0.0647, 0.783, 0.7109], ["B", 0.1857, 0.647, 0.6924], ["O", 0.6298, 0.4698, 0.7796], ["O", 0.4596, 0.9709, 0.792], ["O", 0.654, 0.8359, 0.9656]]}, "definitions": "The barrier for holes is the channel's valence edge less the insulator's, and that for electrons is the insulator's conduction edge less the channel's. By our own rule, the glass's valence edge passes over one filled level for every 20 anions, which in oxides usually puts it 0.2 to 0.7 eV under the highest, and with nitrogen can put it further. Its conduction edge passes over up to as many empty levels that are spread over fewer than ten atoms.", "run_times": ["r²SCAN and HSE06 on the channel's crystal (8 atoms): 8 s on 16 vCPUs (Intel Xeon).", "melt, quench and vibrations of the glass with PET-MAD, 6 runs (136 atoms): 3,403 to 3,578 s each on 4 vCPUs (AMD EPYC).", "r²SCAN relaxation of the glass in the DFT code, 6 runs (136 atoms): 225 to 454 s each on 16 vCPUs (AMD EPYC).", "levels of the glass in the DFT code, once with HSE06 and twice with dielectric-dependent PBE0, 6 runs (136 atoms): 219 to 426 s each on 16 vCPUs (AMD EPYC, Intel Xeon).", "melt and quench of the insulator on the channel with PET-MAD, 10 runs (312 atoms): 802 to 2,754 s each on 16 vCPUs (AMD EPYC, Intel Xeon).", "r²SCAN relaxation of the stack in the DFT code, 10 runs (408 atoms): 180 to 572 s each on 16 vCPUs (Intel Xeon)."]}